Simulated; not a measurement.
{"formula": "CeCo2Si2", "space_group": "I4/mmm", "property": "magnetic ground state among collinear orders", "method": {"name": "r²SCAN", "program": "dft", "known_error": "On compounds of Ce, Yb and the actinides in our tests, it told rightly whether a magnet has a net moment or is an antiferromagnet in 29 of 41, and gave moments to 30 of 43 that have no magnetic order."}, "notes": ["The moments are spins alone, and a site's is that within a sphere whose radius is about 0.4 of its atom's shortest bond.", "The polarisation is averaged over about 0.1 eV.", "Moments that are too large can reverse the polarisation's sign, as they do in iron.", "r²SCAN leaves the 4f electron of trivalent Ce at the Fermi level, which can make an insulator a metal. A partly filled 4f shell has several states in r²SCAN, and a calculation can end in one that is up to 0.1 eV per atom above the lowest.", "In our tests r²SCAN made most magnetic metals' net moments too large, a few by over half. A weak moment can be several times too large, and even a large one may not be real.", "The moment on Ce is the spin alone, without the orbital moment, which opposes the spin and is usually larger."], "caution": "Some of these results are doubtful; see the notes after them.", "structure": {"cell": {"a": 4.011, "c": 9.487}, "sites": [["Ce", "2a", 0, 0, 0], ["Co", "4d", 0, 0.5, 0.25], ["Si", "4e", 0, 0, 0.3648]], "relaxed_in": "r²SCAN", "starting_structure": "a measured one from the Crystallography Open Database"}, "values": {"magnetic_order": "ferrimagnetic", "kind_of_order_is_decided_in_this_method": true, "net_moment_μB_per_formula_unit": 0.45, "magnetisation_T": 0.068, "site_moments_μB": {"Ce": -0.69, "Co": 0.73}, "spin_polarisation_at_fermi_level_percent": 12, "list_of_orders": [{"order": "the ground state's order (spins opposed in none of the Co–Co pairs at 2.83 Å, none at 4.75 Å and all of the Ce–Co pairs at 3.11 Å)", "energy_meV_per_magnetic_atom": 0}, {"order": "spins opposed in half of the Co–Co pairs at 2.83 Å, all at 4.75 Å and half of the Ce–Co pairs at 3.11 Å", "energy_meV_per_magnetic_atom": 16.2}, {"order": "spins opposed in none of the Co–Co pairs at 2.83 Å, all at 4.75 Å and half of the Ce–Co pairs at 3.11 Å (0.4 μB on Ce)", "energy_meV_per_magnetic_atom": 17.6}]}, "measured": ["Measurements find no magnetic order (a temperature-independent paramagnet; quoted by Leciejewicz et al., Solid State Communications, 1983)."], "ground_state": {"method": "r²SCAN", "program": "dft", "energy_above_hull_meV_per_atom": 0}, "notes_on_the_results": {"notes": ["By their coarse meshes of k-points, the list's energies can be several meV off.", "Learned potentials relaxed some other structures of this formula and put them higher, and DFT didn't calculate them, so one may still be lower.", "Spins are parallel out to 2.84 Å, and opposed in all of the Ce–Co pairs at 3.11 Å and in none of the Ce–Ce pairs at 4.01 Å.", "This is the lowest state found from nine collinear starts. The list's distances and energies, per Ce or Co atom, are from rougher runs with fewer k-points, on the structure relaxed from parallel spins. Some spins of a parallel start turned over by themselves, so there is no relaxed parallel state to compare with. The list leaves out further states, from +19.3 up."]}}